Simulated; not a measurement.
{"formula": "Sr4InSn3", "space_group": "Pmm2", "property": "Mössbauer parameters", "of": {"nucleus": "119Sn"}, "method": {"name": "r²SCAN", "program": "dft", "known_error": "In our tests its isomer shifts missed 27 measured ones by 0.12 mm/s on average, and its splittings were typically a quarter off, and too large for tin(II)."}, "notes": ["The parameters are for atoms at rest. Velocities are for the γ ray of 23.87 keV. The splitting has the sign of eQVzz, for the excited level's tabulated quadrupole moment Q of −132 mb (Stone, IAEA, INDC(NDS)-0833, 2021). A site's number counts its element's sites in the structure's order.", "The isomer shift is against CaSnO₃ or SnO₂, from the density at the nucleus by a straight line that is fitted to the measured shifts of 27 sites. How well it ranks similar crystals hasn't been tested.", "Spin–orbit coupling is left out, which can move the gradients at and beside In and Sn. In our tests it moved some heavy elements' by next to nothing, and Bi's in Bi₂Se₃ by over half."], "values": {"sites": {"Sn1": {"isomer_shift_mm_per_s": 1.98, "quadrupole_splitting_mm_per_s": 1.69, "Vzz_1e21_V_per_m2": -19.2, "asymmetry": 0.64, "Vzz_axis": "along b"}, "Sn2": {"isomer_shift_mm_per_s": 1.91, "quadrupole_splitting_mm_per_s": 0.73, "Vzz_1e21_V_per_m2": -8.24, "asymmetry": 0.68, "Vzz_axis": "along b"}, "Sn3": {"isomer_shift_mm_per_s": 2.0, "quadrupole_splitting_mm_per_s": 1.71, "Vzz_1e21_V_per_m2": -19.5, "asymmetry": 0.6, "Vzz_axis": "along b"}}, "mean_isomer_shift_mm_per_s": 1.96}, "structure": {"cell": {"a": 4.613, "b": 5.039, "c": 12.139}, "sites": [["Sr", "1a", 0, 0, 0], ["Sr", "1b", 0, 0.5, 0.4984], ["Sr", "1c", 0.5, 0, 0.2717], ["Sr", "1d", 0.5, 0.5, 0.7703], ["In", "1a", 0, 0, 0.7112], ["Sn", "1b", 0, 0.5, 0.2117], ["Sn", "1c", 0.5, 0, 0.5579], ["Sn", "1d", 0.5, 0.5, 0.0586]], "relaxed_in": "r²SCAN", "starting_structure": "a guess, made by putting other elements into another crystal's structure, and relaxing or resizing it with learned potentials"}, "ground_state": {"method": "r²SCAN", "program": "dft", "energy_above_hull_meV_per_atom": 0, "magnetic_order": "none"}, "notes_on_the_results": {"notes": ["By Löwdin's projections, Sn1's valence shell holds 1.35 s and 3.00 p electrons, of which the p orbital along the axis of Vzz holds 1.20 electrons, and the two across it 0.90 each on average; Sn2's valence shell holds 1.30 s and 3.09 p electrons, of which the p orbital along the axis of Vzz holds 1.15 electrons, and the two across it 0.97 each on average; Sn3's valence shell holds 1.35 s and 2.98 p electrons, of which the p orbital along the axis of Vzz holds 1.20 electrons, and the two across it 0.89 each on average. These counts move charge from anions to cations, so they compare only between sites with like neighbours, and to about 0.03 electron. In our tests such counts followed large changes of a gradient, but not always those of about 10%. In a few test crystals an s electron was worth about +3.6 mm/s of shift, and a p electron −0.4."]}, "run_times": {"this_property": ["r²SCAN single point with electric field gradients, 2 runs (8 atoms): 20 s (660 k-points) and 32 s (1,430 k-points) on 16 vCPUs (AMD EPYC).", "r²SCAN single point (8 atoms, 336 k-points): 51 s on 4 vCPUs (AMD EPYC).", "Together these used 17 vCPU-minutes."]}}